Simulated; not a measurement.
{"film": "hydrogenated amorphous silicon carbonitride (SiCN:H) with 39% H", "gas": "H₂S", "bond": "Si–H", "reaction": "Si–H + H₂S → Si–SH + H₂", "method": "Plane-wave PAW DFT in VASP 6.6.1, at Γ, in fixed periodic cells with one molecule and no spin. The learned potential PET-MAD, with D3(BJ), proposed paths from each bond's roomiest sides, chose the bonds that DFT repeats, and chose the optimiser's steps. r²SCAN+rVV10 converged every minimum and saddle on its own forces at 400 eV, and relaxed down both sides of each saddle. Vibrations, and the energies that an outcome or a doubt quotes, are also at those settings. The other energies are single points at those structures, at 600 eV and with harder PAW datasets for most non-metals, in r²SCAN+rVV10, r²SCAN, rev-vdW-DF2 and PBE0-D3(BJ), of which the last three may prefer other structures. The top and the products were also tried as a triplet and with opposed spins, in r²SCAN+rVV10.", "cells": "The film is modelled by 5 periodic cells, with no surface, which were chosen from 12 for a low energy and a wide gap. Each was built from chosen groups, with no dangling bond, by Wooten, Winer and Weaire's bond switching on our own rough springs, at a chosen 1.9 g/cm³, so its chemistry is assumed, and a deposited film has more defects. The learned potential PET-MAD-S 1.6 then relaxed each, with or without a brief anneal, and kept whichever of 50 or more local disturbances lowered it, and r²SCAN+rVV10 relaxed it to zero stress. This record uses 3 of them, with their atoms relaxed again in VASP.", "atoms_in_a_cell": {"Si": 36, "N": 22, "C": 28, "H": 54}, "check_against_measurements": "These reactions missed our check against the literature, which is thin, and covers only H₂O and H₂ at Si–O, Ge–O, Si–Si and Si–N. With zero-point energies, r²SCAN+rVV10's lowest energies of reaction were 0.5 to 1.6 eV under four measured enthalpies, in silica, a sodium silicate and amorphous silicon, with one sign right. That mean error of 1.1 eV, or 530% of their size, misses both our first mark of 35% and the looser 0.3 eV that replaced it. Looking afterwards, we found each measured value between our lowest and typical ones, so these quickly made cells' most strained bonds are probably weaker than those that such measurements see. Only two of three measured orders were right, as H₂ came out harder to free from silicon than from its nitride. Two barriers met their mark of 25% on average, which says little: H₂'s release from silicon was 36% too high, and SiO₂'s typical barrier for H₂O matched a value that a model only extrapolates from the growth of cracks.", "known_errors": "In 14 such reactions of small molecules, all four functionals put the top too low against CCSD(T), by 0.16 to 0.23 eV on average (12 to 18%). So their agreement doesn't bound the error, and a rate may be 10³ to 10⁴ times too high at 25 °C, though tunnelling would raise the true one. Their energies of reaction were 0.03 to 0.05 eV off (4 to 8%). At 26 bonds in films, none of them a sulphide or selenide, our second DFT code agreed in r²SCAN+rVV10 to about 0.01 eV (1 to 2%). So did a 2×2×2 mesh, but for In₂O₃ and silicon's Si–Si, where it was 0.05 to 0.08 eV higher (3 to 13%). The search can miss the molecule's lowest pose near a bond, which leaves a barrier too low. The rest is by the learned potential. In a cell twice as wide, tops moved by 0.05 eV on average (3%) and products by 0.08 eV (13%), mostly down. The choice of random bonds leaves a typical value unsure by about 0.2 eV (11% of a top, and 27% of an energy of reaction), and a lowest value depends on these cells' few most strained bonds. In eight cases of silicon's compounds with no metal, a search with twice the effort moved no lowest or median top or energy of reaction by over 0.07 eV (7% of their mean size).", "definitions": "The molecule H–Y splits across one of the film's bonds M–X, to give M–Y and X–H. Here M is Si, X is H, and Y is the molecule's S. Energies over the free gas include the strain of making room in a cell of fixed volume, which a surface would spare, and which can outweigh the bonds' own energies in a dense film or for a large molecule. The molecule reacts alone, inside the film. A second molecule, a surface, a charge or a radical can lower the barrier greatly. Other reactions, as where H goes to an atom that isn't bonded to M, weren't searched, and may be easier or end lower. These products too may lie lower once they have moved further apart. The top is the path's highest saddle, and the barrier counts from the lowest minimum found before it, which is usually the intact molecule near the bond or bound to M. Its way through the film to that minimum isn't included, and may be the slower step. The potential also proposed other forms of the molecule and of the products near the path's two ends, and the ways between those and the path weren't followed. The energy of reaction is that of the products' lowest form found, with the molecule that leaves taken to the gas. Where the film relaxed lower once the gas was taken away, energies count from that. Rates are for one bond, by harmonic transition-state theory, with no tunnelling or back reaction. Only the molecule, M, X and X's own H vibrate, none more softly than 60 cm⁻¹. A prefactor goes with the barrier as given, and so holds the zero-point term. The rate at 1 bar is the rate once there times the chance that a molecule is there, in equilibrium with an ideal gas, and free energies have each gas at 1 bar. The film needn't last at these temperatures.", "search": "The cells have 30 such bonds. The potential searched 24 at random, and 6 more whose tops or products were their cell's lowest in a quicker look at the rest. At the random ones it found a saddle at 22, the molecule splitting at another bond first at 1 and products that didn't last at 1. Those counts aren't DFT's.", "summary_eV": {"the lowest top over the free gas": {"r²SCAN+rVV10": 1.33, "r²SCAN": 1.64, "rev-vdW-DF2": 1.31, "PBE0-D3(BJ)": 1.34}, "the barrier at the bond with the lowest top": {"r²SCAN+rVV10": 1.77, "r²SCAN": 1.81, "rev-vdW-DF2": 1.74, "PBE0-D3(BJ)": 1.8}, "the lowest energy of reaction": {"r²SCAN+rVV10": -0.83, "r²SCAN": -0.59, "rev-vdW-DF2": -0.83, "PBE0-D3(BJ)": -0.86}, "a typical top over the free gas": {"r²SCAN+rVV10": 1.79, "r²SCAN": 2.11, "rev-vdW-DF2": 1.71, "PBE0-D3(BJ)": 1.78, "note": "It's over 3 bonds."}, "a typical barrier": {"r²SCAN+rVV10": 2.18, "r²SCAN": 2.21, "rev-vdW-DF2": 2.09, "PBE0-D3(BJ)": 2.23, "note": "It's over 3 bonds."}, "a typical energy of reaction": {"r²SCAN+rVV10": -0.36, "r²SCAN": -0.13, "rev-vdW-DF2": -0.36, "PBE0-D3(BJ)": -0.43, "note": "It's over 3 bonds."}}, "methods_agree_on": {"the sign of the lowest energy of reaction": true, "the sign of a typical energy of reaction": true, "the order of the bonds' tops": true, "the order of their energies of reaction": true}, "bonds": [{"cell": 1, "atoms_M_and_X": [4, 87], "chosen_for": "low products", "outcome": "The path has one saddle.", "over_the_free_gas_and_the_bare_film_eV": {"before the top": {"r²SCAN+rVV10": -0.44, "r²SCAN": -0.18, "rev-vdW-DF2": -0.44, "PBE0-D3(BJ)": -0.47}, "top": {"r²SCAN+rVV10": 1.72, "r²SCAN": 2.04, "rev-vdW-DF2": 1.65, "PBE0-D3(BJ)": 1.69}, "products": {"r²SCAN+rVV10": -0.83, "r²SCAN": -0.59, "rev-vdW-DF2": -0.83, "PBE0-D3(BJ)": -0.86}}, "barrier_eV": {"r²SCAN+rVV10": 2.16, "r²SCAN": 2.22, "rev-vdW-DF2": 2.09, "PBE0-D3(BJ)": 2.17}, "r²SCAN+rVV10": {"zero-point_energies_to_add_eV": {"before the top": 0.03, "top": -0.03, "products": -0.1}, "top's_imaginary_wavenumber_with_the_rest_of_the_film_held_per_cm": 897, "bare_film": {"M's_neighbours_Å": "H 1.50, N 1.76, C 1.87, C 1.87", "X's_neighbours_Å": "Si 1.50", "distances_Å": {"M–X": 1.5}, "Bader_charges": {"M": 2.83, "X": -0.68}, "gap_at_Γ_eV": {"r²SCAN+rVV10": 3.94, "PBE0-D3(BJ)": 5.49}}, "before the top": {"distances_Å": {"M–X": 1.5, "M–Y": 7.0, "Y–H": 1.34, "X–H": 6.49}, "Bader_charges": {"M": 2.83, "X": -0.68, "Y": 0.06, "H": -0.04}, "Y's_neighbours_Å": "H 1.34, H 1.34", "gap_at_Γ_eV": {"r²SCAN+rVV10": 3.86, "PBE0-D3(BJ)": 5.45}}, "top": {"distances_Å": {"M–X": 1.73, "M–Y": 2.93, "Y–H": 1.71, "X–H": 0.94}, "Bader_charges": {"M": 2.76, "X": -0.43, "Y": -0.41, "H": 0.2}, "gap_at_Γ_eV": {"r²SCAN+rVV10": 3.21, "PBE0-D3(BJ)": 4.79}}, "products": {"distances_Å": {"M–Y": 2.18}, "Bader_charges": {"M": 2.82, "Y": -0.72}, "Y's_neighbours_Å": "H 1.35, Si 2.18", "gap_at_Γ_eV": {"r²SCAN+rVV10": 4.0, "PBE0-D3(BJ)": 5.55}}, "atoms_about_M_at_the_top_Å": "Si(M) 0.00 0.00 0.00; N -0.97 -0.56 1.32; H(X) 0.30 -1.66 -0.40; C -0.80 0.13 -1.67; C 0.48 1.75 0.50; H(H) 1.19 -1.53 -0.11; H -0.10 0.83 -2.15; H -0.81 -0.83 -2.20; Si -2.26 0.66 1.49; S(Y) 2.74 -0.97 0.33; Si 0.32 1.81 2.33; H 2.03 0.06 2.45; H 2.99 -0.90 -0.98; H 2.93 1.40 -1.39; H -0.98 -3.45 0.34; H 2.65 -3.56 -0.90; H -0.07 -4.40 -1.55; H 3.55 -1.52 3.10; H 5.11 -0.17 1.52", "rates": {"25 °C": {"log10_prefactor_per_s": 12.2, "log10_rate_once_there_per_s": -24.3, "log10_rate_at_1_bar_per_s": -24.3, "its_range_over_the_methods": [-28.9, -23.2], "free_energy_of_reaction_eV": -0.76}, "400 °C": {"log10_prefactor_per_s": 11.5, "log10_rate_once_there_per_s": -4.7, "log10_rate_at_1_bar_per_s": -7.3, "its_range_over_the_methods": [-9.7, -6.8], "free_energy_of_reaction_eV": -0.63}, "900 °C": {"log10_prefactor_per_s": 11.3, "log10_rate_once_there_per_s": 2.0, "log10_rate_at_1_bar_per_s": -1.6, "its_range_over_the_methods": [-3.0, -1.3], "free_energy_of_reaction_eV": -0.51}}}}, {"cell": 1, "atoms_M_and_X": [7, 95], "chosen_for": "being typical", "outcome": "The path has one saddle. The barrier counts from another minimum of the molecule's, which lies 0.03 eV under the path's start.", "over_the_free_gas_and_the_bare_film_eV": {"before the top": {"r²SCAN+rVV10": -0.46, "r²SCAN": -0.18, "rev-vdW-DF2": -0.46, "PBE0-D3(BJ)": -0.51}, "top": {"r²SCAN+rVV10": 1.69, "r²SCAN": 1.99, "rev-vdW-DF2": 1.63, "PBE0-D3(BJ)": 1.7}, "products": {"r²SCAN+rVV10": -0.62, "r²SCAN": -0.41, "rev-vdW-DF2": -0.62, "PBE0-D3(BJ)": -0.66}}, "barrier_eV": {"r²SCAN+rVV10": 2.16, "r²SCAN": 2.18, "rev-vdW-DF2": 2.09, "PBE0-D3(BJ)": 2.21}, "r²SCAN+rVV10": {"zero-point_energies_to_add_eV": {"before the top": 0.05, "top": -0.02, "products": -0.1}, "top's_imaginary_wavenumber_with_the_rest_of_the_film_held_per_cm": 737, "bare_film": {"M's_neighbours_Å": "H 1.50, N 1.81, C 1.90, C 1.92", "X's_neighbours_Å": "Si 1.50", "distances_Å": {"M–X": 1.5}, "Bader_charges": {"M": 2.77, "X": -0.67}, "gap_at_Γ_eV": {"r²SCAN+rVV10": 3.94, "PBE0-D3(BJ)": 5.49}}, "before the top": {"distances_Å": {"M–X": 1.5, "M–Y": 4.67, "Y–H": 1.35, "X–H": 2.69}, "Bader_charges": {"M": 2.77, "X": -0.67, "Y": -0.01, "H": 0.03}, "Y's_neighbours_Å": "H 1.35, H 1.35", "gap_at_Γ_eV": {"r²SCAN+rVV10": 4.04, "PBE0-D3(BJ)": 5.61}}, "top": {"distances_Å": {"M–X": 1.71, "M–Y": 2.89, "Y–H": 1.61, "X–H": 1.0}, "Bader_charges": {"M": 2.67, "X": -0.49, "Y": -0.37, "H": 0.21}, "gap_at_Γ_eV": {"r²SCAN+rVV10": 3.29, "PBE0-D3(BJ)": 4.87}}, "products": {"distances_Å": {"M–Y": 2.18}, "Bader_charges": {"M": 2.76, "Y": -0.69}, "Y's_neighbours_Å": "H 1.35, Si 2.18", "gap_at_Γ_eV": {"r²SCAN+rVV10": 3.97, "PBE0-D3(BJ)": 5.54}}, "atoms_about_M_at_the_top_Å": "Si(M) 0.00 0.00 0.00; H(X) 1.07 -0.72 1.12; N -0.98 -1.43 0.37; C 0.41 1.62 0.93; C -0.72 0.67 -1.69; H(H) 1.78 -0.84 0.42; H -0.54 1.97 1.35; H -0.18 1.61 -1.86; H 1.06 1.37 1.78; H -0.02 -2.28 -1.69; S(Y) 2.66 -0.65 -0.91; Si -2.19 -1.84 -0.87; H 1.85 1.65 -1.70; Si -0.25 -2.80 1.25; H 3.08 0.52 -0.39; H 1.12 -2.96 0.71; H -0.01 -1.43 3.18; N -0.25 -2.38 2.93; H 1.91 -0.56 -3.44; H 2.13 -2.75 -2.42; H 4.36 -1.71 1.42", "rates": {"25 °C": {"log10_prefactor_per_s": 12.9, "log10_rate_once_there_per_s": -23.6, "log10_rate_at_1_bar_per_s": -23.8, "its_range_over_the_methods": [-28.5, -22.7], "free_energy_of_reaction_eV": -0.55}, "400 °C": {"log10_prefactor_per_s": 12.1, "log10_rate_once_there_per_s": -4.0, "log10_rate_at_1_bar_per_s": -7.6, "its_range_over_the_methods": [-9.9, -7.1], "free_energy_of_reaction_eV": -0.41}, "900 °C": {"log10_prefactor_per_s": 11.9, "log10_rate_once_there_per_s": 2.6, "log10_rate_at_1_bar_per_s": -2.0, "its_range_over_the_methods": [-3.3, -1.7], "free_energy_of_reaction_eV": -0.29}}}}, {"cell": 1, "atoms_M_and_X": [15, 91], "chosen_for": "being typical", "outcome": "The path has one saddle. The barrier counts from another minimum of the molecule's, which lies 0.12 eV under the path's start.", "over_the_free_gas_and_the_bare_film_eV": {"before the top": {"r²SCAN+rVV10": -0.46, "r²SCAN": -0.19, "rev-vdW-DF2": -0.47, "PBE0-D3(BJ)": -0.51}, "top": {"r²SCAN+rVV10": 1.79, "r²SCAN": 2.1, "rev-vdW-DF2": 1.73, "PBE0-D3(BJ)": 1.75}, "products": {"r²SCAN+rVV10": -0.08, "r²SCAN": 0.15, "rev-vdW-DF2": -0.07, "PBE0-D3(BJ)": -0.15}}, "barrier_eV": {"r²SCAN+rVV10": 2.25, "r²SCAN": 2.29, "rev-vdW-DF2": 2.21, "PBE0-D3(BJ)": 2.26}, "r²SCAN+rVV10": {"zero-point_energies_to_add_eV": {"before the top": 0.04, "top": 0.01, "products": -0.1}, "top's_imaginary_wavenumber_with_the_rest_of_the_film_held_per_cm": 522, "bare_film": {"M's_neighbours_Å": "H 1.49, N 1.73, N 1.78, C 1.95", "X's_neighbours_Å": "Si 1.49", "distances_Å": {"M–X": 1.49}, "Bader_charges": {"M": 2.88, "X": -0.68}, "gap_at_Γ_eV": {"r²SCAN+rVV10": 3.94, "PBE0-D3(BJ)": 5.49}}, "before the top": {"distances_Å": {"M–X": 1.49, "M–Y": 6.31, "Y–H": 1.35, "X–H": 4.38}, "Bader_charges": {"M": 2.88, "X": -0.68, "Y": 0.06, "H": -0.02}, "Y's_neighbours_Å": "H 1.34, H 1.35", "gap_at_Γ_eV": {"r²SCAN+rVV10": 3.93, "PBE0-D3(BJ)": 5.52}}, "top": {"distances_Å": {"M–X": 1.82, "M–Y": 2.75, "Y–H": 2.06, "X–H": 0.84}, "Bader_charges": {"M": 2.87, "X": -0.16, "Y": -0.5, "H": 0.0}, "gap_at_Γ_eV": {"r²SCAN+rVV10": 3.78, "PBE0-D3(BJ)": 5.31}}, "products": {"distances_Å": {"M–Y": 2.11}, "Bader_charges": {"M": 2.87, "Y": -0.71}, "Y's_neighbours_Å": "H 1.34, Si 2.11", "gap_at_Γ_eV": {"r²SCAN+rVV10": 3.95, "PBE0-D3(BJ)": 5.53}}, "atoms_about_M_at_the_top_Å": "Si(M) 0.00 0.00 0.00; N -0.12 0.32 1.67; N -0.59 1.29 -0.97; H(H) 1.68 -0.15 -0.60; H(X) 1.27 -0.70 -1.10; C -0.73 -1.82 -0.13; H 0.14 1.27 1.94; S(Y) 2.30 1.37 0.64; H -2.53 0.41 1.24; Si 0.31 -0.93 2.81; Si -1.83 0.85 -2.19; H 0.34 0.44 -3.04; H 1.67 2.18 -2.06; H 3.14 1.68 -0.36; N 1.79 -2.35 -2.61; H 3.71 -0.98 -1.50; H 1.47 3.88 0.33; N 3.78 -1.78 -0.87; H 2.50 -0.08 -3.69; Si 2.95 -3.13 -1.57; H 4.36 0.10 1.92; H 5.25 0.93 0.66", "rates": {"25 °C": {"log10_prefactor_per_s": 12.0, "log10_rate_once_there_per_s": -26.1, "log10_rate_at_1_bar_per_s": -26.2, "its_range_over_the_methods": [-30.8, -25.4], "free_energy_of_reaction_eV": -0.01}, "400 °C": {"log10_prefactor_per_s": 11.5, "log10_rate_once_there_per_s": -5.3, "log10_rate_at_1_bar_per_s": -8.5, "its_range_over_the_methods": [-10.8, -8.0], "free_energy_of_reaction_eV": 0.11}, "900 °C": {"log10_prefactor_per_s": 11.4, "log10_rate_once_there_per_s": 1.8, "log10_rate_at_1_bar_per_s": -2.4, "its_range_over_the_methods": [-3.7, -2.1], "free_energy_of_reaction_eV": 0.22}}}}, {"cell": 1, "atoms_M_and_X": [21, 89], "chosen_for": "a low top", "outcome": "The path has one saddle. The barrier counts from another minimum of the molecule's, which lies 0.04 eV under the path's start.", "over_the_free_gas_and_the_bare_film_eV": {"before the top": {"r²SCAN+rVV10": -0.49, "r²SCAN": -0.21, "rev-vdW-DF2": -0.5, "PBE0-D3(BJ)": -0.54}, "top": {"r²SCAN+rVV10": 1.35, "r²SCAN": 1.69, "rev-vdW-DF2": 1.25, "PBE0-D3(BJ)": 1.35}, "products": {"r²SCAN+rVV10": -0.62, "r²SCAN": -0.38, "rev-vdW-DF2": -0.63, "PBE0-D3(BJ)": -0.64}}, "barrier_eV": {"r²SCAN+rVV10": 1.84, "r²SCAN": 1.9, "rev-vdW-DF2": 1.75, "PBE0-D3(BJ)": 1.89}, "r²SCAN+rVV10": {"zero-point_energies_to_add_eV": {"before the top": 0.04, "top": 0.0, "products": -0.11}, "top's_imaginary_wavenumber_with_the_rest_of_the_film_held_per_cm": 83, "bare_film": {"M's_neighbours_Å": "H 1.49, N 1.75, N 1.84, C 1.89", "X's_neighbours_Å": "Si 1.49", "distances_Å": {"M–X": 1.49}, "Bader_charges": {"M": 2.89, "X": -0.69}, "gap_at_Γ_eV": {"r²SCAN+rVV10": 3.94, "PBE0-D3(BJ)": 5.49}}, "before the top": {"distances_Å": {"M–X": 1.49, "M–Y": 4.42, "Y–H": 1.34, "X–H": 3.11}, "Bader_charges": {"M": 2.89, "X": -0.69, "Y": 0.03, "H": -0.02}, "Y's_neighbours_Å": "H 1.34, H 1.35", "gap_at_Γ_eV": {"r²SCAN+rVV10": 3.96, "PBE0-D3(BJ)": 5.54}}, "top": {"distances_Å": {"M–X": 2.58, "M–Y": 3.22, "Y–H": 2.49, "X–H": 0.75}, "Bader_charges": {"M": 2.79, "X": -0.01, "Y": -0.56, "H": -0.02}, "other_bonds_changed": {"made": {"Si–S(Y)": 1}}, "gap_at_Γ_eV": {"r²SCAN+rVV10": 2.98, "PBE0-D3(BJ)": 4.49}}, "products": {"distances_Å": {"M–Y": 2.2}, "Bader_charges": {"M": 2.87, "Y": -0.65}, "Y's_neighbours_Å": "H 1.34, Si 2.20", "gap_at_Γ_eV": {"r²SCAN+rVV10": 4.03, "PBE0-D3(BJ)": 5.6}}, "atoms_about_M_at_the_top_Å": "Si(M) 0.00 0.00 0.00; N -1.64 0.23 -0.15; N 0.82 0.23 1.55; C 0.76 0.31 -1.64; H 1.36 1.18 -1.31; H(H) 0.64 -2.40 0.21; H(X) 1.29 -2.17 0.53; Si -2.61 -0.76 -1.42; S(Y) -1.08 -2.59 -1.58; Si 0.87 -0.87 3.04; C -0.56 -2.06 2.87; H -1.30 -3.37 -0.50; H -0.30 -2.90 2.22; C -1.83 -0.29 -3.18; N 3.46 -1.53 0.21; N -3.52 -1.76 -0.24; H -3.15 -2.69 -0.08; H 3.60 -1.89 1.14; H 1.71 -3.04 -2.46; C 2.55 -1.73 3.11; H 2.54 -2.71 2.62; Si 3.58 -2.84 -0.96; H 0.31 -2.71 -3.99; H 2.57 -4.27 0.77; H 1.91 -4.67 -0.81; C 2.83 -4.40 -0.29", "rates": {"25 °C": {"log10_prefactor_per_s": 12.1, "log10_rate_once_there_per_s": -18.9, "log10_rate_at_1_bar_per_s": -19.0, "its_range_over_the_methods": [-23.8, -17.6], "free_energy_of_reaction_eV": -0.56}, "400 °C": {"log10_prefactor_per_s": 11.8, "log10_rate_once_there_per_s": -1.9, "log10_rate_at_1_bar_per_s": -5.0, "its_range_over_the_methods": [-7.5, -4.3], "free_energy_of_reaction_eV": -0.44}, "900 °C": {"log10_prefactor_per_s": 11.9, "log10_rate_once_there_per_s": 4.0, "log10_rate_at_1_bar_per_s": -0.2, "its_range_over_the_methods": [-1.7, 0.2], "free_energy_of_reaction_eV": -0.33}}}}, {"cell": 1, "atoms_M_and_X": [23, 93], "chosen_for": "a low top", "outcome": "The path has one saddle. The barrier counts from another minimum of the molecule's, which lies 0.02 eV under the path's start.", "over_the_free_gas_and_the_bare_film_eV": {"before the top": {"r²SCAN+rVV10": -0.44, "r²SCAN": -0.17, "rev-vdW-DF2": -0.44, "PBE0-D3(BJ)": -0.47}, "top": {"r²SCAN+rVV10": 1.33, "r²SCAN": 1.64, "rev-vdW-DF2": 1.31, "PBE0-D3(BJ)": 1.34}, "products": {"r²SCAN+rVV10": -0.6, "r²SCAN": -0.37, "rev-vdW-DF2": -0.58, "PBE0-D3(BJ)": -0.62}}, "barrier_eV": {"r²SCAN+rVV10": 1.77, "r²SCAN": 1.81, "rev-vdW-DF2": 1.74, "PBE0-D3(BJ)": 1.8}, "r²SCAN+rVV10": {"zero-point_energies_to_add_eV": {"before the top": 0.04, "top": -0.01, "products": -0.1}, "top's_imaginary_wavenumber_with_the_rest_of_the_film_held_per_cm": 819, "bare_film": {"M's_neighbours_Å": "H 1.48, H 1.50, N 1.73, C 1.87", "X's_neighbours_Å": "Si 1.50", "distances_Å": {"M–X": 1.5}, "Bader_charges": {"M": 2.79, "X": -0.68}, "gap_at_Γ_eV": {"r²SCAN+rVV10": 3.94, "PBE0-D3(BJ)": 5.49}}, "before the top": {"distances_Å": {"M–X": 1.5, "M–Y": 4.47, "Y–H": 1.34, "X–H": 3.94}, "Bader_charges": {"M": 2.79, "X": -0.68, "Y": 0.07, "H": -0.03}, "Y's_neighbours_Å": "H 1.34, H 1.35", "gap_at_Γ_eV": {"r²SCAN+rVV10": 3.95, "PBE0-D3(BJ)": 5.54}}, "top": {"distances_Å": {"M–X": 1.77, "M–Y": 2.71, "Y–H": 1.8, "X–H": 0.92}, "Bader_charges": {"M": 2.76, "X": -0.38, "Y": -0.44, "H": 0.16}, "gap_at_Γ_eV": {"r²SCAN+rVV10": 3.42, "PBE0-D3(BJ)": 5.03}}, "products": {"distances_Å": {"M–Y": 2.16}, "Bader_charges": {"M": 2.78, "Y": -0.71}, "Y's_neighbours_Å": "H 1.35, Si 2.16", "gap_at_Γ_eV": {"r²SCAN+rVV10": 3.92, "PBE0-D3(BJ)": 5.51}}, "atoms_about_M_at_the_top_Å": "Si(M) 0.00 0.00 0.00; H -0.18 0.78 1.23; N -0.05 1.02 -1.36; H(X) 1.08 -1.21 -0.71; C -1.34 -1.31 0.00; H(H) 1.71 -0.73 -0.24; H 0.20 1.99 -1.16; S(Y) 2.55 0.52 0.74; H 2.20 -0.13 1.86; Si -0.85 -3.15 0.01; H 1.44 -2.81 0.83; C 0.53 -3.22 1.27; N -0.32 -3.65 -1.53; H 3.49 1.05 -1.82; H 4.05 -0.92 -0.65; H 4.39 -1.30 1.63", "rates": {"25 °C": {"log10_prefactor_per_s": 12.3, "log10_rate_once_there_per_s": -17.7, "log10_rate_at_1_bar_per_s": -17.9, "its_range_over_the_methods": [-22.5, -17.3], "free_energy_of_reaction_eV": -0.53}, "400 °C": {"log10_prefactor_per_s": 11.7, "log10_rate_once_there_per_s": -1.6, "log10_rate_at_1_bar_per_s": -4.8, "its_range_over_the_methods": [-7.0, -4.6], "free_energy_of_reaction_eV": -0.41}, "900 °C": {"log10_prefactor_per_s": 11.5, "log10_rate_once_there_per_s": 3.8, "log10_rate_at_1_bar_per_s": -0.2, "its_range_over_the_methods": [-1.5, -0.1], "free_energy_of_reaction_eV": -0.3}}}}, {"cell": 2, "atoms_M_and_X": [36, 88], "chosen_for": "being typical", "no_result": "r²SCAN+rVV10 gave no result here. The products fell back."}, {"cell": 3, "atoms_M_and_X": [11, 94], "chosen_for": "being typical", "outcome": "The path has one saddle.", "over_the_free_gas_and_the_bare_film_eV": {"before the top": {"r²SCAN+rVV10": -0.24, "r²SCAN": 0.09, "rev-vdW-DF2": -0.2, "PBE0-D3(BJ)": -0.32}, "top": {"r²SCAN+rVV10": 1.89, "r²SCAN": 2.25, "rev-vdW-DF2": 1.78, "PBE0-D3(BJ)": 1.9}, "products": {"r²SCAN+rVV10": -0.39, "r²SCAN": -0.14, "rev-vdW-DF2": -0.39, "PBE0-D3(BJ)": -0.47}}, "barrier_eV": {"r²SCAN+rVV10": 2.14, "r²SCAN": 2.16, "rev-vdW-DF2": 1.99, "PBE0-D3(BJ)": 2.22}, "r²SCAN+rVV10": {"zero-point_energies_to_add_eV": {"before the top": 0.08, "top": -0.03, "products": -0.11}, "top's_imaginary_wavenumber_with_the_rest_of_the_film_held_per_cm": 771, "bare_film": {"M's_neighbours_Å": "H 1.49, N 1.74, N 1.75, C 1.88", "X's_neighbours_Å": "Si 1.49", "distances_Å": {"M–X": 1.49}, "Bader_charges": {"M": 2.9, "X": -0.68}, "gap_at_Γ_eV": {"r²SCAN+rVV10": 4.08, "PBE0-D3(BJ)": 5.67}}, "before the top": {"distances_Å": {"M–X": 1.48, "M–Y": 3.67, "Y–H": 1.34, "X–H": 2.16}, "Bader_charges": {"M": 2.91, "X": -0.68, "Y": -0.07, "H": -0.04}, "Y's_neighbours_Å": "H 1.34, H 1.36", "gap_at_Γ_eV": {"r²SCAN+rVV10": 4.08, "PBE0-D3(BJ)": 5.67}}, "top": {"distances_Å": {"M–X": 1.93, "M–Y": 2.76, "Y–H": 1.93, "X–H": 0.85}, "Bader_charges": {"M": 2.83, "X": -0.27, "Y": -0.46, "H": 0.12}, "gap_at_Γ_eV": {"r²SCAN+rVV10": 3.27, "PBE0-D3(BJ)": 4.76}}, "products": {"distances_Å": {"M–Y": 2.16}, "Bader_charges": {"M": 2.9, "Y": -0.65}, "Y's_neighbours_Å": "H 1.34, Si 2.16", "gap_at_Γ_eV": {"r²SCAN+rVV10": 3.93, "PBE0-D3(BJ)": 5.54}}, "atoms_about_M_at_the_top_Å": "Si(M) 0.00 0.00 0.00; N 0.13 -1.00 1.38; N -0.49 -0.77 -1.47; C 1.60 0.86 -0.51; H(X) -0.50 1.86 0.08; H(H) -1.21 1.49 0.36; S(Y) -2.61 0.25 0.86; Si 0.21 -2.40 -1.54; Si 1.38 -0.61 2.51; Si -1.42 0.18 -2.61; Si 1.16 1.85 -2.15; H -2.24 0.11 2.14; H 1.31 1.69 2.28; C -0.62 1.88 -2.71; Si 2.18 2.56 0.04; H -1.23 2.60 -2.14; N 1.28 3.19 1.43; H -1.31 1.72 3.08; H -3.38 1.15 -1.35; H -1.29 3.86 1.40; Si -0.15 3.70 2.32; H -3.67 -2.30 0.82; H -0.38 4.50 -0.05; H -5.18 -0.73 1.95", "rates": {"25 °C": {"log10_prefactor_per_s": 14.4, "log10_rate_once_there_per_s": -21.8, "log10_rate_at_1_bar_per_s": -26.5, "its_range_over_the_methods": [-32.6, -24.7], "free_energy_of_reaction_eV": -0.32}, "400 °C": {"log10_prefactor_per_s": 13.6, "log10_rate_once_there_per_s": -2.4, "log10_rate_at_1_bar_per_s": -8.7, "its_range_over_the_methods": [-11.4, -7.9], "free_energy_of_reaction_eV": -0.2}, "900 °C": {"log10_prefactor_per_s": 13.5, "log10_rate_once_there_per_s": 4.3, "log10_rate_at_1_bar_per_s": -2.4, "its_range_over_the_methods": [-3.9, -1.9], "free_energy_of_reaction_eV": -0.09}}}}], "run_times": ["r²SCAN+rVV10 relaxation of the film alone, in VASP, 3 runs (140 atoms): 214 to 271 s each on 16 vCPUs (AMD EPYC, Intel Xeon).", "a search for the reaction's paths with the learned potential PET-MAD and D3(BJ), 3 runs (143 atoms): 3,027 to 4,359 s each on 8 vCPUs (AMD EPYC).", "r²SCAN+rVV10 search for the saddle and its two sides, in VASP, with the learned potential PET-MAD choosing the steps, 7 runs (143 atoms): 1,566 to 12,221 s each on 16 vCPUs (AMD EPYC, Intel Xeon).", "r²SCAN+rVV10 relaxation of the products, in VASP, with the learned potential PET-MAD choosing the steps, 13 runs (141 atoms): 154 to 755 s each on 16 vCPUs (AMD EPYC, Intel Xeon).", "single points in r²SCAN+rVV10, then rev-vdW-DF2, then r²SCAN, then PBE0-D3(BJ), in VASP, 22 runs (2 to 143 atoms): 162 to 1,464 s each on 16 vCPUs (AMD EPYC, Intel Xeon).", "r²SCAN+rVV10 vibrations of the reacting atoms, by finite differences, in VASP, 24 runs (140 to 143 atoms): 501 to 1,819 s each on 16 vCPUs (AMD EPYC, Intel Xeon).", "r²SCAN+rVV10 single points with no spin, opposed spins and as a triplet, in VASP, 12 runs (141 to 143 atoms): 354 to 2,315 s each on 16 vCPUs (AMD EPYC, Intel Xeon).", "r²SCAN+rVV10 relaxation of the film once the gas is taken out, in VASP, with the learned potential PET-MAD choosing the steps, 6 runs (140 atoms): 157 to 255 s each on 16 vCPUs (AMD EPYC).", "r²SCAN+rVV10 relaxation and vibrations of the free gas, in VASP, 2 runs (2 to 3 atoms): 198 to 383 s each on 16 vCPUs (AMD EPYC)."]}